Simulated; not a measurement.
{"formula": "FeCr4F12", "space_group": "Immm", "property": "Bader charges", "method": {"name": "r²SCAN+U (U = 2.5 eV on Fe and 1 eV on Cr), with Bader's analysis of the density", "program": "our DFT code", "known_error": "In our tests on over 100 crystals, our DFT code's and VASP's mean charges of an element differed by 0.01 e in the median, and by about 0.3 e at most, in perchlorates, where our DFT code's match a calculation with all the electrons."}, "notes": ["A Bader charge is not an oxidation state: in a salt it's usually smaller, and in an alloy it also counts how the atoms share the space.", "Our own script averages the atoms' charges, and gives any maximum of the density on a bond between two like atoms of a non-metal or metalloid to those atoms.", "Electrons between the atoms, as in an electride, count as an atom's unless the density has a maximum there.", "The remaining notes are on the crystal's structure and ground state.", "r²SCAN+U can choose the wrong magnetic order, or give one to a crystal that really has none."], "caution": "The crystal's structure or ground state is in some doubt; see the notes after the results.", "structure": {"cell": {"a": 7.339, "b": 7.767, "c": 7.851}, "sites": [["Fe", "2a", 0, 0, 0], ["Cr", "8k", 0.25, 0.25, 0.25], ["F", "8l", 0, 0.3047, 0.3002], ["F", "8m", 0.1803, 0, 0.238], ["F", "8n", 0.1816, 0.2247, 0]], "relaxed_in": "r²SCAN+U (U = 2.5 eV on Fe and 1 eV on Cr)", "starting_structure": "a calculated one from the Alexandria database"}, "values": {"mean_charges_e": {"Fe": 1.62, "Cr": 1.88, "F": -0.76}, "mean_basin_volumes_Å3": {"Fe": 9.7, "Cr": 8.8, "F": 13.9}}, "ground_state": {"method": "r²SCAN+U", "program": "our DFT code", "energy_above_hull_meV_per_atom": 96, "magnetic_order": "antiferromagnetic", "kind_of_order_is_decided_in_this_method": false}, "notes_on_the_results": {"notes": ["The basins leave out 5% of the cell, where the density is under 0.001 electrons per bohr³.", "The remaining notes are on the crystal's structure and ground state.", "The lowest calculated mixture of competing phases rests on the fitted energy of Fe, with which that metal's compounds are usually off by 0.1 eV for each of its atoms, and seldom by over 0.3. Alloys and other metal-rich compounds of Fe are left out in r²SCAN+U, and one of them might lower the mixture.", "The magnetic order is undecided, since the lowest states are too close to rank with confidence.", "The ground state's Fermi level lies about 0.6 eV above a gap of about 1.6 eV, with 4 electrons between them for every 34 atoms.", "The crystal comes out as a metal with its U, which suits insulators: a U favours moments, and an order of charges or orbitals that would open a gap can be missed."]}, "run_times": {"this_property": ["Our DFT code, r²SCAN+U single point with Bader charges (34 atoms, 250 k-points, spin-polarised): 3.2 min on 16 vCPUs (AMD EPYC)."]}}